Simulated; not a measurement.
{"formula": "TaNi2Te2", "space_group": "Pnma", "property": "plasma frequency and Fermi velocity", "method": {"name": "r²SCAN+rVV10", "program": "The DFT code and BoltzTraP2 26.3.1", "known_error": "In our tests on 28 metals, its plasma frequencies missed the measured ones by 13% in the median and were mostly too high, most of all in the magnets Fe and FeSn, at 1.7 and 2.6 times the measured."}, "notes": ["BoltzTraP2 interpolated the bands from 672 irreducible k-points. The sums over the Fermi surface are at 300 K, without spin–orbit coupling. The plasma frequency is Drude's, unscreened. All electrons are taken to have one mean free path λ, which isn't calculated. Correlations that make electrons heavier are left out."], "values": {"plasma_frequency_eV": 2.81, "rms_fermi_velocity_1e5_m_per_s": 3.56, "resistivity_times_mean_free_path_1e-16_ohm_m2": 23.6, "lowest_plasma_frequency_eV": 0.56, "highest_plasma_frequency_eV": 3.65, "resistivity_times_mean_free_path_along_best_axis_1e-16_ohm_m2": 14.1, "resistivity_times_mean_free_path_along_worst_axis_1e-16_ohm_m2": 406}, "structure": {"cell": {"a": 6.403, "b": 3.565, "c": 17.32}, "sites": [["Ni", "4c", 0.0997, 0.25, 0.1851], ["Ni", "4c", 0.2098, 0.25, 0.3166], ["Ta", "4c", 0.0963, 0.25, 0.7239], ["Te", "4c", 0.0928, 0.25, 0.8917], ["Te", "4c", 0.4034, 0.25, 0.0938]], "relaxed_in": "r²SCAN+rVV10", "starting_structure": "a measured one from the Crystallography Open Database"}, "ground_state": {"method": "r²SCAN+rVV10", "program": "dft", "energy_above_hull_meV_per_atom": 3, "magnetic_order": "none"}, "notes_on_the_results": {"notes": ["The plasma frequency is 3.65 eV along b, 3.17 along a and 0.56 along c, with a root mean square of 2.81. On their own k-mesh, these sums have 0.47 states per eV and atom at the Fermi level.", "The resistivity times λ is 14.1 × 10⁻¹⁶ Ω m² along b, 18.6 along a and 406 along c, with a harmonic mean of 23.6."]}, "run_times": {"this_property": ["r²SCAN+rVV10 single point with band energies, 8 runs (20 atoms, 120 k-points): from 21 s (bands at 45 k-points) to 2.2 min (bands at 336 k-points) on 16 vCPUs (AMD EPYC), summing to 8.3 min.", "BoltzTraP2, band interpolation and Boltzmann transport, 4 runs (20 atoms): from 3 s (13 bands, 45 irreducible k-points) to 5 s (14 bands, 672 irreducible k-points) on 4 vCPUs (Intel Xeon), summing to 14 s.", "Together these used 2.2 vCPU-hours."]}}